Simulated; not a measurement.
{"conductor": "TaN (rock salt)", "space_group": "Fm-3m (225)", "shape": "a free-standing wire along [100]", "atoms_in_the_bare_cut's_repeat": "Ta3N3", "nominal_diameter_nm_at_r²SCAN's_lattice": 0.43, "series": ["The wires of TaN (rock salt) along [100]"], "about": "The ballistic conductance counts the channels that are open along the current, with the atoms at rest. It's the most that this perfect periodic structure could pass, with ideal contacts, and isn't a resistivity: a real line conducts far less once it's longer than a mean free path, and roughness can scatter its surface's states most.", "method": "Plane-wave PAW DFT in VASP, in r²SCAN, PBEsol, RPBE and PBEsol+SOC, at 450 eV, with the datasets N and Ta_pv, about 11 Å of vacuum and no dipole correction. The structure is r²SCAN's, and in PBEsol and RPBE it's scaled evenly to that method's own bulk volume, without being relaxed again. PBEsol+SOC adds spin–orbit coupling to PBEsol's converged potential, without further self-consistency. The self-consistent run, which gives the work function, has a Gaussian smearing of 0.06 eV, and k-points that span 60 Å or more. In its fixed potential we took the bands and their slopes at 65 k-points in r²SCAN, on a mesh that is 6 times as fine near the Fermi level. Our own script then continued each level linearly across its cell of that mesh, found the chemical potential at 300 K, and averaged the number of open channels over the electrons' energies. The bulk's values are calculated likewise, along the same direction. The nominal diameter and cross-section are those of a cylinder that holds the conductor's atoms at the bulk's mean volume for an atom. The excess energy is at 0 K, over as much of the bulk crystal as its atoms make. 1 fΩ m² is 10⁻¹⁵ Ω m², and one quantum is 77.5 µS.", "structure_found_by": "Of the round cuts of about this diameter through the crystal, we took the one that breaks the fewest bonds for its girth and keeps near the formula, by a count of bonds and not by DFT. It keeps r²SCAN's bulk lattice along its axis, in the shortest repeat. PBEsol relaxed all its atoms, both as cut and from a shaken start with no symmetry. The shaken one ended no lower, to within 4 meV, so r²SCAN then relaxed the other. Longer repeats and other packings weren't searched, so it needn't be the lowest form, and a real wire might reconstruct or break up. r²SCAN's relaxation has 0.1 eV of smearing, and k-points that span 80 Å or more. With those it also tried a start with parallel moments and one with mixed signs. No moment of 0.1 μB stayed that lowers the cell by 3 meV, so the final runs start with no spin. r²SCAN was also searched again with its final run's settings, from parallel and mixed moments, and the lowest settled state is taken if it's over 3 meV lower, in that method alone and with no further relaxation.", "tests": "Our sums gave free electrons' exact conductance within 1% in one, two and three dimensions, but they can miscount at a node or a small gap, usually upwards, unless the mesh there is very fine. Several metals' bulk conductances are within about 1% of those that a second code, our DFT code, gave by another method, and CoSi's and CuAl2's within 3%. A finer mesh moved most tested bulks' by at most about 1%. In six wires, of Cu, Ru, Mo, NiAl, CoSi and NbAs, a cutoff of 600 eV, 5 Å more vacuum or denser k-points in the self-consistent run moved r²SCAN's conductance by at most 1.3%, its excess energy by 0.2% and its work function by 0.09 eV (2%). Two other settings matter more. ", "lab_check": "The conductance hasn't been checked against measurements. The work functions missed our check, on 24 clean faces of ten elements, in films of 1.5 nm or more, against Derry, Kern and Worth's recommended values (as arXiv:1902.07811 quotes them). On average r²SCAN's were 0.28 eV (5.9%) off, PBEsol's 0.20 eV (4.2%) and RPBE's 0.41 eV (8.7%), mostly too low, where our mark was 5%. Their changes between faces were 38 to 43% off, against a mark of 35%, though about 89% had the right sign.", "doubts": ["Some of these results are doubtful; see the notes after them."], "results": {"r²SCAN": {"ballistic_conductance_along": {"[100]": {"in_quanta_of_2e2_over_h": 2.2, "per_area_of_the_cross_section_per_fOhm_m2": 1.17, "the_bulk's_per_fOhm_m2": 1.49, "over_the_bulk's": 0.79, "quanta_with_the_chemical_potential_shifted_by_eV": {"+0.1": 2.0, "+0.2": 2.0}, "conductivity_over_the_bulk's_if_all_states_had_one_lifetime": 0.496}}, "density_of_states_at_the_chemical_potential_per_eV_and_atom_of_the_conductor": 0.578, "the_bulk's_density_of_states": 0.388, "work_function_eV": 3.74, "excess_energy_eV_per_atom": 1.255, "excess_energy_per_nominal_surface_J_m2": 2.03}, "PBEsol": {"lengths_scaled_by": 0.9947, "ballistic_conductance_along": {"[100]": {"in_quanta_of_2e2_over_h": 2.45, "per_area_of_the_cross_section_per_fOhm_m2": 1.32, "the_bulk's_per_fOhm_m2": 1.5, "over_the_bulk's": 0.881, "quanta_with_the_chemical_potential_shifted_by_eV": {"-0.2": 2.98, "-0.1": 2.98, "+0.1": 2.02, "+0.2": 2.0}, "conductivity_over_the_bulk's_if_all_states_had_one_lifetime": 0.476}}, "density_of_states_at_the_chemical_potential_per_eV_and_atom_of_the_conductor": 0.869, "the_bulk's_density_of_states": 0.391, "work_function_eV": 3.8, "excess_energy_eV_per_atom": 1.398, "excess_energy_per_nominal_surface_J_m2": 2.29}, "RPBE": {"lengths_scaled_by": 1.0086, "ballistic_conductance_along": {"[100]": {"in_quanta_of_2e2_over_h": 2.35, "per_area_of_the_cross_section_per_fOhm_m2": 1.23, "the_bulk's_per_fOhm_m2": 1.45, "over_the_bulk's": 0.848, "quanta_with_the_chemical_potential_shifted_by_eV": {"-0.2": 2.94, "+0.1": 2.01, "+0.2": 2.0}, "conductivity_over_the_bulk's_if_all_states_had_one_lifetime": 0.468}}, "density_of_states_at_the_chemical_potential_per_eV_and_atom_of_the_conductor": 0.816, "the_bulk's_density_of_states": 0.413, "work_function_eV": 3.63, "excess_energy_eV_per_atom": 1.009, "excess_energy_per_nominal_surface_J_m2": 1.61}, "PBEsol+SOC": {"lengths_scaled_by": 0.9947, "ballistic_conductance_along": {"[100]": {"in_quanta_of_2e2_over_h": 2.44, "per_area_of_the_cross_section_per_fOhm_m2": 1.32, "the_bulk's_per_fOhm_m2": 1.41, "over_the_bulk's": 0.932, "quanta_with_the_chemical_potential_shifted_by_eV": {"-0.1": 2.98, "+0.1": 2.02, "+0.2": 2.0}, "conductivity_over_the_bulk's_if_all_states_had_one_lifetime": 0.534}}, "density_of_states_at_the_chemical_potential_per_eV_and_atom_of_the_conductor": 0.865, "the_bulk's_density_of_states": 0.39}}, "agreement_on_the_conductance_per_area": {"[100]": {"range_across_methods_as_percent_of_their_mean": 12, "it_is": "below the bulk's in every method"}}, "inside_the_wire": {"about": "In r²SCAN. The shares of the conductance along [100] weigh each state by its projections on the atoms' spheres, which favour d orbitals.", "a_bond_joins_atoms_of_the_ideal_cut_within_A": 2.64, "percent_of_the_bulk's_bonds_lost": 44, "mean_change_in_a_bond's_length_percent": -2.6, "widest_distance_across_between_nuclei_A": 3.1, "percent_of_atoms_that_lost_a_bond": 100, "percent_of_the_conductance_on_those": 100}, "structure_in_r²SCAN": {"repeat_A": [[4.3996, 0.0, 0.0]], "currents'_directions": {"[100]": [1.0, 0.0, 0.0]}, "atoms_A": [["Ta", 0.0, 2.792, 6.192], ["N", 2.2, 2.445, 6.192], ["Ta", 2.2, 4.109, 4.933], ["Ta", 2.2, 4.109, 7.451], ["N", 0.0, 3.997, 4.646], ["N", 0.0, 3.997, 7.738]]}, "notes_on_the_results": {"doubts": ["Ideal rock-salt TaN, our reference, is unstable: the interior of its thicker (100) and (110) films relaxed away from it. Such a distortion may be part of this wire's differences from the bulk."]}, "run_times": ["r²SCAN relaxation of a bulk crystal, in VASP, 2 runs (2 atoms): 19 to 34 s each on 16 vCPUs (AMD EPYC, Intel Xeon).", "r²SCAN bands of a bulk crystal, in VASP (2 atoms): 285 s on 16 vCPUs (Intel Xeon).", "PBEsol relaxation of a bulk crystal, in VASP, 2 runs (2 atoms): 20 to 42 s each on 16 vCPUs (AMD EPYC, Intel Xeon).", "PBEsol bands of a bulk crystal, in VASP (2 atoms): 101 s on 16 vCPUs (Intel Xeon).", "RPBE relaxation of a bulk crystal, in VASP, 2 runs (2 atoms): 15 to 23 s each on 16 vCPUs (AMD EPYC).", "RPBE bands of a bulk crystal, in VASP (2 atoms): 81 s on 16 vCPUs (AMD EPYC).", "PBEsol bands with spin–orbit coupling of a bulk crystal, in VASP (2 atoms): 402 s on 16 vCPUs (Intel Xeon).", "PBEsol relaxation of a wire, in VASP, 2 runs (6 atoms): 38 to 93 s each on 16 vCPUs (AMD EPYC, Intel Xeon).", "r²SCAN relaxation of a wire, in VASP (6 atoms): 200 s on 16 vCPUs (Intel Xeon).", "r²SCAN single point of a wire, in VASP, 4 runs (6 atoms): 134 to 353 s each on 16 vCPUs (AMD EPYC, Intel Xeon).", "r²SCAN bands of a wire, in VASP (6 atoms): 498 s on 16 vCPUs (AMD EPYC).", "r²SCAN single point of a bulk crystal, in VASP (2 atoms): 60 s on 16 vCPUs (AMD EPYC).", "PBEsol bands of a wire, in VASP (6 atoms): 150 s on 16 vCPUs (Intel Xeon).", "PBEsol single point of a bulk crystal, in VASP (2 atoms): 18 s on 16 vCPUs (AMD EPYC).", "RPBE bands of a wire, in VASP (6 atoms): 134 s on 16 vCPUs (Intel Xeon).", "RPBE single point of a bulk crystal, in VASP (2 atoms): 12 s on 16 vCPUs (Intel Xeon).", "PBEsol bands with spin–orbit coupling of a wire, in VASP (6 atoms): 622 s on 16 vCPUs (AMD EPYC)."]}